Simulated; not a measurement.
{"formula": "C19H17ClO", "space_group": "P2_1", "property": "relaxed structure and formation energy", "method": {"name": "r²SCAN+rVV10", "program": "dft", "known_error": "On molecular and organic crystals with hydrogen in our tests, none with a Hubbard U, it put 14 formation energies 0.1 eV per atom below their measured enthalpies, and made volumes 5% too small, on average. Its competing phases and elements may have used any of our builds. Put on one zero, their energies agreed within 0.13 meV per atom in nine of ten, but about one magnetic run in fifty ended in another state."}, "notes": ["The hull is built from a list of measured and predicted phases of these elements, in the same method. Most of those were relaxed by a learned potential and then loosely by DFT, which in a few left the potential's cell as it was.", "The formation energy leaves out zero-point energy, which matters with so much hydrogen.", "The cohesive energy is relative to free atoms, and not to free molecules.", "An organic compound can lie far above the hull and still keep, since its bonds change only over high barriers.", "The groups are judged by their atoms' distances, and leave out bonds to metals.", "A label such as C1 counts that element's sites, in the structure's order.", "The formation energy is relative to graphite, H₂ molecules, O₂ molecules and Cl₂ molecules.", "Our list of phases has no other structure of this formula, so none was compared.", "In a crystal of molecules, the gap in r²SCAN+rVV10 was typically 35 to 45% narrower than by G₀W₀ in our tests."], "values": {"formation_energy_eV_per_atom": -0.014, "energy_above_hull_meV_per_atom": 232, "cohesive_energy_eV_per_atom": 5.02, "band_gap_eV": 3.36, "gap_is_direct": true, "least_direct_gap_eV": 3.36, "density_g_per_cm3": 1.34, "volume_Å3_per_atom": 9.71, "magnetic_order": "none", "covalent_groups_of_non_metals_per_formula_unit": {"C19H17ClO": 1}, "dimensions_of_bonding": 0, "is_polar": true, "nearest_neighbours_Å": {"C–H": 1.08, "C–C": 1.31, "C–O": 1.36, "C–Cl": 1.74}, "neighbours": {"C1, C3, C5, C6, C7, C11, C13, C15 and C19": "1 H at 1.08 to 1.09 Å and 2 C at 1.31 to 1.46 Å (C–C–C 119 to 126°)", "C2": "3 H at 1.09 Å and 1 O at 1.42 Å", "C4": "2 C at 1.39 Å (121° apart) and 1 Cl at 1.74 Å", "C8": "1 O at 1.36 Å and 2 C at 1.40 Å", "C9": "2 H at 1.08 and 1.09 Å (117° apart) and 1 C at 1.33 Å", "C10 and C12": "3 C at 1.40 to 1.48 Å", "C14": "1 H at 1.09 Å and 2 C at 1.33 and 1.49 Å (C–C–C 125°)", "C16": "2 C at 1.31 Å (175° apart)", "C17": "3 C (1 at 1.31, 1 at 1.48 and 1 at 1.52 Å)", "C18": "2 H at 1.10 Å (106° apart) and 2 C at 1.49 and 1.52 Å (C–C–C 113°)", "H1, H2, H3, H4, H5, H6, H7, H8, H9, H10, H11, H12, H13, H14, H15, H16 and H17": "1 C at 1.08 to 1.10 Å", "O": "2 C at 1.36 and 1.42 Å (117° apart)", "Cl": "1 C at 1.74 Å"}, "lowest_mixture_of_other_formulas": [{"formula": "CH4", "space_group": "I-43m", "share_of_atoms": 0.461, "formation_energy_eV_per_atom": -0.258, "structure_is_from": "the Materials Project"}, {"formula": "C", "share_of_atoms": 0.408}, {"formula": "(H3O)Cl", "space_group": "R3m", "share_of_atoms": 0.132, "formation_energy_eV_per_atom": -0.969, "structure_is_from": "the Materials Project"}], "energy_above_that_mixture_meV_per_atom": 232}, "structure": {"cell": {"a": 5.714, "b": 7.878, "c": 16.52, "beta": 96.95}, "sites": [["C", "2a", 0.0171, 0, 0.1653], ["C", "2a", 0.0751, 0.7116, 0.3542], ["C", "2a", 0.0587, 0.2098, 0.4887], ["C", "2a", 0.1002, 0.297, 0.9397], ["C", "2a", 0.1177, 0.7177, 0.0738], ["C", "2a", 0.1528, 0.4376, 0.8941], ["C", "2a", 0.1421, 0.2046, 0.413], ["C", "2a", 0.182, 0.3028, 0.5519], ["C", "2a", 0.183, 0.9184, 0.8269], ["C", "2a", 0.2397, 0.9241, 0.1796], ["C", "2a", 0.286, 0.7816, 0.1336], ["C", "2a", 0.3449, 0.2929, 0.3983], ["C", "2a", 0.3803, 0.3963, 0.5374], ["C", "2a", 0.3908, 0.9149, 0.7985], ["C", "2a", 0.4242, 0.9881, 0.2411], ["C", "2a", 0.4248, 0.1346, 0.2787], ["C", "2a", 0.4418, 0.2779, 0.3195], ["C", "2a", 0.427, 0.9287, 0.7108], ["C", "2a", 0.4593, 0.3921, 0.4615], ["H", "2a", -0.0238, 0.1093, 0.2009], ["H", "2a", 0.0538, 0.5785, 0.3705], ["H", "2a", 0.1003, 0.6415, 0.5026], ["H", "2a", 0.0192, 0.9313, 0.7865], ["H", "2a", 0.0466, 0.1301, 0.3645], ["H", "2a", 0.0813, 0.7229, 0.2888], ["H", "2a", 0.155, 0.608, 0.038], ["H", "2a", 0.1695, 0.9074, 0.8917], ["H", "2a", 0.2385, 0.7599, 0.3875], ["H", "2a", 0.3249, 0.4967, 0.9049], ["H", "2a", 0.2568, 0.9413, 0.6729], ["H", "2a", 0.3844, 0.9643, 0.5475], ["H", "2a", 0.4573, 0.7207, 0.1443], ["H", "2a", 0.4236, 0.4053, 0.7438], ["H", "2a", 0.4703, 0.4717, 0.5865], ["H", "2a", 0.473, 0.5444, 0.2993], ["H", "2a", 0.4497, 0.3996, 0.1589], ["O", "2a", 0.122, 0.3105, 0.6289], ["Cl", "2a", 0.3122, 0.2185, 0.0147]], "relaxed_in": "r²SCAN+rVV10", "before_relaxation": {"source": "a measured one from the Crystallography Open Database", "space_group": "P2_1", "cell": {"a": 5.828, "b": 8.233, "c": 16.884, "beta": 98.49}, "sites": [["C", "2a", 0.0331, 0, 0.1647], ["C", "2a", 0.0661, 0.715, 0.3644], ["C", "2a", 0.0734, 0.2011, 0.4819], ["C", "2a", 0.0882, 0.3027, 0.9346], ["C", "2a", 0.1202, 0.7261, 0.0809], ["C", "2a", 0.1355, 0.4404, 0.8935], ["C", "2a", 0.1542, 0.1947, 0.4094], ["C", "2a", 0.1856, 0.2973, 0.5428], ["C", "2a", 0.2015, 0.916, 0.8217], ["C", "2a", 0.2476, 0.9252, 0.1823], ["C", "2a", 0.2863, 0.7866, 0.1399], ["C", "2a", 0.3479, 0.2825, 0.3947], ["C", "2a", 0.3743, 0.3877, 0.5295], ["C", "2a", 0.3942, 0.8989, 0.7955], ["C", "2a", 0.4321, 0.9885, 0.2437], ["C", "2a", 0.4325, 0.1286, 0.28], ["C", "2a", 0.4416, 0.2672, 0.3183], ["C", "2a", 0.4419, 0.9135, 0.7133], ["C", "2a", 0.4525, 0.3817, 0.4565], ["H", "2a", 0.0027, 0.0926, 0.1929], ["H", "2a", 0.0325, 0.6018, 0.3701], ["H", "2a", 0.0562, 0.6409, 0.51], ["H", "2a", 0.0679, 0.9411, 0.7866], ["H", "2a", 0.0771, 0.1298, 0.3689], ["H", "2a", 0.0911, 0.7362, 0.3104], ["H", "2a", 0.1501, 0.6341, 0.0521], ["H", "2a", 0.1945, 0.9033, 0.8761], ["H", "2a", 0.2031, 0.7431, 0.4007], ["H", "2a", 0.2786, 0.492, 0.905], ["H", "2a", 0.2965, 0.9332, 0.6786], ["H", "2a", 0.4215, 0.9455, 0.5517], ["H", "2a", 0.4279, 0.7331, 0.1515], ["H", "2a", 0.4392, 0.4222, 0.742], ["H", "2a", 0.4496, 0.4534, 0.57], ["H", "2a", 0.4601, 0.5077, 0.29], ["H", "2a", 0.4789, 0.3739, 0.1663], ["O", "2a", 0.1236, 0.3094, 0.6178], ["Cl", "2a", 0.3007, 0.227, 0.0094]]}}, "measured": ["Measured at an unlisted temperature: a = 5.828 Å, b = 8.233 Å, c = 16.884 Å and β = 98.49° (Luo et al., Organic Chemistry Frontiers, 2016; COD 1553553). The relaxed volume is 7.9% smaller. In the measured cell, the relaxed fractional coordinates put every atom but H within 0.20 Å of its measured place, and every H within 0.39 Å. A measured place of H is often rough, above all where it was found with X-rays, which hardly see H and put it too near the atom that it is bonded to."], "notes_on_the_results": {"notes": ["DFT reaches this structure both by itself and after a learned potential has taken the relaxation's first steps. No distortion of lower symmetry was looked for, except any that an order of spins or orbitals brings, so the crystal may be unstable against one.", "Its volume ends 8% smaller than in the measured structure from which it began. The calculation leaves out thermal and zero-point expansion.", "The strongest bonds, judged by their lengths, form separate C₁₉H₁₇OCl groups, and the shortest contact between those is H–H at 2.13 Å. Between atoms other than H it is C–C at 3.45 Å.", "No moments survive from a start with parallel spins.", "The band gap is direct, at Γ."]}, "run_times": {"relaxation_and_ground_state": ["The learned potential PET-MAD, first guess at the structure, which DFT may not use (76 atoms): 37 s on 4 vCPUs (Intel Xeon).", "r²SCAN+rVV10 single point, 2 runs (76 atoms, 12 k-points, spin-polarised): 22 to 44 s each on 16 vCPUs.", "r²SCAN+rVV10 relaxation, 4 runs (76 atoms): from 30 s (56 k-points, 2 steps) to 64 s (12 k-points, 18 steps) on 16 vCPUs (AMD EPYC), summing to 3.0 min.", "r²SCAN+rVV10 single point with band energies, 2 runs (76 atoms, 12 k-points): 22 s (bands at 22 k-points) and 31 s (bands at 56 k-points) on 16 vCPUs (AMD EPYC).", "Together these used 83 vCPU-minutes."]}}